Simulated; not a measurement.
{"property": "adsorption energy", "adsorbate": "FNO", "adsorbate_name": "nitrosyl fluoride", "adsorbate_formula": "FNO", "surface": "bare Cu(111)", "series": ["Adsorption of fluorinating gases on bare Cu(111), changing the gas", "Adsorption of FNO on the metals, nitrides and oxides that meet in selective deposition, changing the surface"], "definition": "The energy of the slab with one adsorbate, less those of the relaxed clean slab and the free adsorbate, so that a negative one means binding. It has no zero-point, thermal or spin–orbit term.", "method": "Plane-wave PAW DFT, with a dipole correction and Gaussian smearing of 0.2 eV, extrapolated to none. r²SCAN+rVV10 relaxed the slabs at a cutoff of 570 eV with a shifted 2×2 mesh, and their energies are single points with a shifted 4×4 mesh. rev-vdW-DF2 and vdW-DF2 each relaxed the lowest structure and its references again, with no search of its own (so a looser form may be lower in it) and with the slab scaled to its own lattice, at 510 eV (570 for vdW-DF2). The free adsorbate is in a box, at Γ with 0.01 eV of smearing. The DFT code's cutoffs are the middle of a smooth edge, and its single points have its search for lower electronic states. The slab's runs have no spin.", "slab": "The slab was cut from the bulk crystal, with 4 atomic layers. The lowest 2 are held at the bulk's places. Its cell has 64 Cu, and one adsorbate on one side, which is 1.14 per nm².", "search": "The learned potential PET-MAD with D3 and another learned potential proposed poses from 208 starts and 24 further moves. DFT took a few steps in 21 trials, and went on to relax 10. The search was for the whole molecule, and didn't look for its reactions, whose products may lie much lower. Starts were put in contact, so a barrier may lie between the gas and a structure here.", "known_errors": "Against 21 measured energies of atoms, CH₃, CO and NO on late transition metals, most at a higher coverage than ours, r²SCAN+rVV10 failed our check. It missed them by 0.55 eV on average (23% of their mean), always binding too strongly, and changes between like cases by 0.14 eV (38%). The other methods' errors in the energies were 20% in rev-vdW-DF2, 8% in vdW-DF2 and 8% in RPBE. For CO and NO alone r²SCAN+rVV10's error was 51%, and it put CO on another site on 4 of 5 metals where it is measured on top. None of those adsorbates had F. Against the RPA on its own structures, on Cu, Ru, Mo and TiN, r²SCAN+rVV10 bound molecules more strongly by 0.42 eV on average (44%, in 38 cases), and atoms and radicals by 0.45 eV (12%, in 17). rev-vdW-DF2 did so by 21% and 13%. In 70 random cases, two searches that were at least as thorough as this one differed by over 0.05 eV in five (by up to 1.2 eV, or about 50%), and in a sixth only one of them found a minimum with the molecule whole. So a lower structure is missed in a few per cent or more. In 25 cases, 1.3 to 2 times the area moved the energy by 0.02 eV on average (1%), and 0.19 at most. On ten metallic faces two more held layers moved CO's and O's energies by 0.06 eV on average (2%), and by 0.13 at most.", "outcome": "No start stayed whole when DFT relaxed it, even one that began with no bond to the surface, so there is no value for the whole adsorbate. The rest is for the lowest product of those starts or of the same at other sites, which needn't be the lowest that there is.", "energy_of_that_product_eV": {"r²SCAN+rVV10": -2.35, "rev-vdW-DF2": -1.89, "vdW-DF2": -1.68}, "agreement": "The 3 functionals agree on the sign. They span 0.67 eV, or 29% of r²SCAN+rVV10's value.", "in_r²SCAN+rVV10": {"geometry": {"about": "A bond here is a distance within 0.4 Å of the sum of two covalent radii, or 0.3 Å with H.", "binding": "It is split into F (bonded to the surface's Cu) and NO (bonded to the surface's Cu). Within the adsorbate 1 F–N bond opened.", "bonds_to_the_surface": {"adsorbate N (which had bonds to 1 F and 1 O) to surface Cu": {"ang": [1.96, 1.96, 2.0], "bond_index_ICOBI": [0.27, 0.27, 0.26]}, "adsorbate F (which had bonds to 1 N) to surface Cu": {"ang": [2.05, 2.05, 2.06], "bond_index_ICOBI": [0.11, 0.11, 0.11]}}, "height_of_its_lowest_N_over_the_outermost_Cu_ang": 1.34, "its_most_changed_bonds_free_and_adsorbed_ang": {"N–O": [[1.127, 1.198]]}, "largest_move_in_the_slab_but_for_H_ang": {"Cu": 0.09}, "shortest_distance_to_its_periodic_images_ang": 6.68}, "rVV10's_term_within_the_whole_eV": -0.23, "bader_charges_e": {"net_on_the_adsorbate's_atoms": -1.27, "at_its_closest_bonds_before_and_after": {"adsorbate N (which had bonds to 1 F and 1 O)": [0.81, -0.17], "adsorbate F (which had bonds to 1 N)": [-0.39, -0.72], "surface Cu": [-0.03, 0.17]}}, "dipole_of_the_free_adsorbate_debye": 1.75, "work_function_clean_and_covered_eV": [4.93, 5.26], "d_band_centre_of_the_clean_site_from_the_fermi_level_eV": {"Cu": -2.6}, "other_relaxed_structures": [{"binding": "It is split into F (bonded to the surface's Cu) and NO (bonded to the surface's Cu). Within the adsorbate 1 F–N bond opened.", "energy_from_the_same_zero_eV": -2.31}], "structure": {"about": "In Å, from the slab's nearest atom, with z along the outward normal.", "cell_ang": [[10.07, 0.0, 0.0], [-5.035, 8.721, 0.0], [0.0, 0.0, 23.0]], "adsorbate": ["F 3.81 -0.68 1.36", "N 0.07 1.48 1.29", "O 0.04 1.50 2.48"], "nearest_atoms_of_the_slab": ["Cu 0.00 0.00 0.00", "Cu 1.32 2.28 0.00", "Cu -1.26 2.25 0.00", "Cu 5.12 0.09 -0.03", "Cu 3.80 -2.20 -0.03", "Cu 2.52 0.07 -0.05", "Cu 0.04 4.43 -0.09", "Cu -2.50 0.03 -0.09", "Cu 6.35 -2.15 -0.09", "Cu 3.82 2.27 -0.09", "Cu 1.26 -2.16 -0.09", "Cu 1.30 0.77 -2.07", "Cu 0.03 2.94 -2.10", "Cu -1.22 0.78 -2.10", "Cu 5.06 -1.40 -2.07", "Cu 3.81 0.77 -2.08", "Cu 2.55 -1.40 -2.08"]}}, "as_the_other_functionals_relaxed_it": {"rev-vdW-DF2": {"lattice_longer_by_percent": 1.3, "bond_from_its_N_to_Cu_ang": 1.98}, "vdW-DF2": {"lattice_longer_by_percent": 5.4, "bond_from_its_N_to_Cu_ang": 2.04}}, "orbital_levels_from_the_vacuum_eV": {"about": "An empty level within 1.2 eV of the vacuum is left out.", "r²SCAN+rVV10": {"free_adsorbate": {"highest_filled": -8.61, "lowest_empty": -4.56}}}, "runs_below": "They are those on the slab with its adsorbate, and any that ran out of memory. The references' had like inputs, and are left out with their warnings. The first steps were stopped after six on purpose, which the DFT code can call a failure.", "run_times": ["relaxations with a learned potential, and not DFT (67 atoms): 20 s on one shared H100.", "search for poses with the learned potential PET-MAD-S 1.6.0 and D3 (67 atoms): 703 s on 16 vCPUs (AMD EPYC).", "r²SCAN+rVV10 first steps from several poses in the DFT code, 6 runs (67 atoms): 237 to 785 s each on 8 vCPUs (AMD EPYC).", "r²SCAN+rVV10 relaxation, 8 runs (67 atoms): 176 to 665 s each on 8 vCPUs (AMD EPYC).", "r²SCAN+rVV10 single point, 2 runs (67 atoms): 479 to 875 s each on 8 vCPUs (AMD EPYC).", "rev-vdW-DF2 relaxation (67 atoms): 87 s on 8 vCPUs (AMD EPYC).", "rev-vdW-DF2 single point (67 atoms): 128 s on 8 vCPUs (AMD EPYC).", "vdW-DF2 relaxation (67 atoms): 135 s on 8 vCPUs (AMD EPYC).", "vdW-DF2 single point (67 atoms): 101 s on 16 vCPUs (AMD EPYC)."]}